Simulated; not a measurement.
{"material": "amorphous Sn₇₃Ga₂₇ oxide", "family": "amorphous oxide semiconductors", "design": {"base": "Sn", "second": "Ga", "second_percent": 27, "third": null, "third_percent": 0, "fourth": null, "fourth_percent": 0}, "nominal_atomic_percent": {"Ga": 9.42, "O": 65.1, "Sn": 25.48}, "method": "The learned potential PET-MAD-S 1.6 cooled 6 melts of about 102 atoms (starting temperature 3300 to 3600 K) at 72 to 79 K/ps, with its pressure corrected to DFT's, to 45% of their starting temperature, and then to 300 K in a few ps. r²SCAN+rVV10 then relaxed each glass's atoms and volume at 0 K. Springs kept the hot anions from pairing. So fast a quench leaves more disorder than a real glass has, and the composition may really crystallise or unmix. VASP then calculated the cells in r²SCAN+rVV10 at one k-point, without spin. A cell counts as relaxed if no force is over 0.15 eV/Å. A learned potential proposes how the ions follow a strain or a field, and directions in which it slides are pinned. That can leave one cell's modulus a fifth too high. The moduli are Voigt's averages, an upper bound. Neighbours are counted within 1.32 times the cation's usual distance to its three nearest anions, and their means are over the cations. The mean bond length averages each kind of bond's median. The formation energy is from the elements' crystals and molecules, whose runs had their own cutoff and k-meshes, with no correction. The electrons' responses are plain r²SCAN's. ε∞ is from our DFT code, by perturbation theory on a 3×3×3 mesh, with the cells as VASP had relaxed them. The ions' part of κ is VASP's, with Born charges from a finite field at one k-point. The spectrum is VASP's, of independent electrons on a 3×3×3 mesh, with the empty bands raised by HSE06's shift. Tauc's line is fitted where α is 30,000 to 200,000 per cm, and no gap is given where it ends well below the cells' lowest transitions. The index is at 633 nm, from our DFT code's ε∞, with that spectrum's dispersion.", "check_against_measurements": {"summary": "Against measurements on dense films and bulk glasses of oxides and oxynitrides, this method's mean error, and its root-mean-square error in a change, were: density 1% low and 5% (45 cases); Young's modulus 18% low and 21% (29 cases); index 1% high and 3% (34 cases); dielectric constant κ 3% low and 37% (76 cases); Tauc gap 13% low and 23% (31 cases, and 1 with no value). Over amorphous materials of all sorts, they were 1% high and 2% for 50 bond lengths, and 1% high and 13% for 53 coordination numbers. No formation energy or thermal conductivity was compared. Those cases had ε∞ from VASP's finite field at one k-point, so the index and κ with our DFT code's ε∞ haven't been compared with measurements.", "properties": {"density": {"bar": "met", "least_change_taken_as_resolved": "12%"}, "Young's modulus": {"bar": "missed, with an error in a change of 21% (23% among films), against a bar of 11% and 64% for predicting no change", "least_change_taken_as_resolved": "26%"}, "refractive index": {"bar": "missed, with an error in a change of 4.1% among films, against a bar of 3.5% and 19% for predicting no change", "least_change_taken_as_resolved": "7%"}, "dielectric constant κ": {"bar": "missed, with an error in a change of 37% (45% among films), against a bar of 15% and 90% for predicting no change", "least_change_taken_as_resolved": "57%"}, "mean bond length": {"bar": "missed, with an error in a change of 2.7% among films, against a bar of 2% and 22% for predicting no change", "least_change_taken_as_resolved": "4%"}, "mean coordination number": {"bar": "missed, with an error in a change of 13% (15% among films), against a bar of 10% and 69% for predicting no change", "least_change_taken_as_resolved": "17%"}}}, "density_g_per_cm3": {"mean": 6.312, "standard_error": 0.043, "cells": 6}, "youngs_modulus_gpa": {"mean": 131.549, "standard_error": 3.012, "cells": 6}, "refractive_index": {"mean": 2.096, "standard_error": 0.011, "cells": 4}, "static_dielectric_constant": {"mean": 13.891, "standard_error": 0.645, "cells": 4}, "mean_coordination": {"mean": 5.62, "standard_error": 0.052, "cells": 6}, "mean_bond_length_angstrom": {"mean": 2.032, "standard_error": 0.002, "cells": 6}, "formation_energy_ev_per_atom": {"mean": -1.803, "standard_error": 0.002, "cells": 6}, "reuss_lower_bound_on_youngs_modulus_gpa": 121.661, "neighbours": {"Ga": {"O": {"number": 4.862, "median_distance_angstrom": 1.907}}, "O": {"Ga": {"number": 0.71, "median_distance_angstrom": 1.907}, "Sn": {"number": 2.305, "median_distance_angstrom": 2.07}}, "Sn": {"O": {"number": 5.903, "median_distance_angstrom": 2.07}}}, "notes_on_the_results": {"remarks": ["HSE06's highest filled and lowest empty levels at Γ, which may be a defect's, lie 2.41, 2.33, 2.48, 2.25 eV apart in the cells. It puts the six levels on each side of the gap 1.14 eV further apart, on average, than r²SCAN does.", "No Tauc gap is given, since the fitted line ends below the cells' lowest transitions.", "The cells' own indices are 2.117, 2.111, 2.073, 2.082, and those cells' mean density is 6.332 g/cm³."]}, "run_times": ["r²SCAN response to a field in our DFT code, 4 runs (98 to 103 atoms): 28 to 30 s each on one H100."]}